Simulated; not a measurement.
{"formula": "Ba2ThHfO6", "space_group": "I4/m", "property": "orbital make-up of the electronic states", "method": {"name": "r²SCAN, with Löwdin's projections of the states", "program": "our DFT code", "known_error": "In our tests on 61 crystals, our DFT code and VASP agreed within 0.05 eV on a centre and 1 point on a share nine times in ten, but another choice of orbitals often changes a share by 10 to 60% of itself, and typically moves a centre by 0.1 eV, or by 0.3 for an early metal's d and 0.7 for a metal's p."}, "notes": ["Our DFT code projects the states on free atoms' orbitals, made orthogonal by Löwdin's method, and our own script averages over energy, so counts and shares are approximate.", "A shell's centre is the mean energy of the middle 80% of its filled states, over all its element's atoms, and its marks are the means around their 10% and 90% points. Its count includes its share of the bonds, so a formally empty shell has one too.", "What a shell has below the lowest energy that is counted, as in the 2s bands of N, O and F, is left out, so its count can be short.", "Energies are from the valence-band top, and states are counted down to −12 eV, or −17 for Ba 5p. A shell may have gaps between its marks, so its centre is a mean and needn't be a level. Weight in a distant band can pull a mark far out, and the centre too.", "The shares of the highest filled and the lowest empty state are means over any states that are degenerate with them. Those within 0.3 eV can differ, since a flatter band nearby can outweigh that state.", "In reality the 5f states of Th are much changed by spin–orbit coupling and by correlation, which are left out, so their figures are only a rough guide.", "The rest of the states lies in shells that aren't named, such as most elements' outer s, or in no orbital, as between the atoms. Most metals' empty p shells aren't projected on, so their neighbours' counts and shares take in part of that weight.", "The empty d shell of Ba is projected on for the shares, and not for the counts.", "The d shells of Ba and Th are wide enough to take in part of the neighbours' states, so their weight in the filled states can be too high.", "The f shell of Th is empty in the free atom, so its count is mixed in from other states, and its weight in the filled states depends much on the projection.", "r²SCAN puts the empty f levels of Th too low, so their share of the lowest empty states can be too high.", "The remaining notes are on the crystal's structure and ground state.", "The gap in r²SCAN is typically 20 to 30% too narrow, by our tests.", "With spin–orbit coupling a gap in r²SCAN is usually too narrow, so it needn't be nearer the real one than the gap without."], "values": {"filled_shells": {"Ba 5p": {"electrons_per_atom": 5.9, "centre_eV": -10.9, "lower_mark_eV": -11.1, "upper_mark_eV": -10.3}, "Th 6d": {"electrons_per_atom": 1.6, "centre_eV": -2.38, "lower_mark_eV": -5.4, "upper_mark_eV": -1.2}, "Th 5f": {"electrons_per_atom": 0.7, "centre_eV": -1.3, "lower_mark_eV": -2.5, "upper_mark_eV": -0.4}, "Hf 5d": {"electrons_per_atom": 1.8, "centre_eV": -2.53, "lower_mark_eV": -3.7, "upper_mark_eV": -1.6}, "O 2p": {"electrons_per_atom": 5.0, "centre_eV": -1.53, "lower_mark_eV": -3.0, "upper_mark_eV": -0.4}}, "shares_within_0.3_eV_of_the_valence_band_top_percent": {"O 2p": 89, "Th 5f": 2, "Ba 5d": 1, "the rest": 7}, "shares_within_0.3_eV_of_the_conduction_band_bottom_percent": {"Ba 5d": 34, "Hf 5d": 31, "Th 6d": 27, "Th 5f": 3, "O 2p": 3, "the rest": 2}, "shares_of_the_highest_filled_state_percent": {"O 2p": 89, "Th 5f": 2, "the rest": 9}, "shares_of_the_lowest_empty_state_percent": {"Hf 5d": 38, "Th 6d": 36, "Ba 5d": 22, "O 2p": 3, "the rest": 1}}, "structure": {"cell": {"a": 6.11, "c": 8.79}, "sites": [["Ba", "4d", 0, 0.5, 0.25], ["Th", "2a", 0, 0, 0], ["Hf", "2b", 0, 0, 0.5], ["O", "4e", 0, 0, 0.2614], ["O", "8h", 0.2124, 0.3123, 0]], "relaxed_in": "r²SCAN", "starting_structure": "a calculated one from the Alexandria database"}, "ground_state": {"method": "r²SCAN", "program": "our DFT code", "energy_above_hull_meV_per_atom": 39, "magnetic_order": "none"}, "notes_on_the_results": {"notes": ["The highest energy at which Ba 5p holds most of the states is −10.62 eV, and the next band begins 0.90 eV above that.", "These states are calculated without spin–orbit coupling, which would split Ba 5p, Hf 5d, Th 5f and Th 6d."]}, "run_times": {"this_property": ["Our DFT code, r²SCAN single point with density of states, 2 runs (10 atoms, 6×6×6 k-mesh, 13×13×13 k-mesh for the density of states): 35 to 39 s each on 16 vCPUs (Intel Xeon).", "Of these, the runs added for the analysis of the shells (methods run: r²SCAN) used 10 vCPU-minutes.", "Of these, the runs added for the analysis of the band edges (methods run: r²SCAN) used 9.3 vCPU-minutes.", "A calculation may also rest on runs that weren't added for it."]}}